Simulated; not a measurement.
{"formula": "BaIn2O4", "space_group": "P2_1/c", "property": "point defect", "of": {"defect": "Ba on In's site", "site": ["In", "4e", 0.4445, 0.2462, 0.4462]}, "method": {"name": "HSE06 supercell at one k-point, with the atoms relaxed from where r²SCAN left them after a search in PBEsol, and corrected for its size, with r²SCAN's changes of energy in a larger supercell of 224 atoms", "program": "VASP 6.6.1, with our DFT code for the band gap and the permittivities, and pydefect 0.10.1 for the correction", "known_error": "This sort of defect wasn't checked systematically, but donors' levels deeper than 0.1 eV were 0.3 eV from measured ones on average, and anion vacancies' 0.5 eV; those tests had no larger supercell and no relaxation in the hybrid."}, "notes": ["This Ba has no valence electron left to give once the defect's charge is −1, so at +1 the further holes are on the host's atoms. Only the nearest neighbours are listed, so longer bonds may be left out. An element's sites are numbered in the order in which the structure lists them.", "The remaining notes are on the crystal's structure and ground state.", "The gap of an oxide of Zn, Cd, In or tetravalent Sn in r²SCAN is often half the real one."], "caution": "Some of these results are doubtful; see the notes after them.", "structure": {"cell": {"a": 10.424, "b": 5.847, "c": 14.478, "beta": 110.06}, "sites": [["Ba", "4e", 0.0799, 0.2438, 0.4384], ["Ba", "4e", 0.2461, 0.7436, 0.3092], ["In", "4e", 0.0821, 0.2433, 0.1864], ["In", "4e", 0.2729, 0.7496, 0.5701], ["In", "4e", 0.3784, 0.2457, 0.6929], ["In", "4e", 0.4445, 0.2462, 0.4462], ["O", "4e", 0.0089, 0.0175, 0.2677], ["O", "4e", 0.0914, 0.6948, 0.4463], ["O", "4e", 0.1881, 0.0419, 0.6149], ["O", "4e", 0.2155, 0.5069, 0.6543], ["O", "4e", 0.2833, 0.2025, 0.8168], ["O", "4e", 0.367, 0.5755, 0.9803], ["O", "4e", 0.419, 0.0523, 0.065], ["O", "4e", 0.4614, 0.5958, 0.1917]], "relaxed_in": "r²SCAN", "starting_structure": "a calculated one from the Materials Project"}, "values": {"host_band_gap_eV": 2.78, "stable_charges": [1, -1], "transition_levels": [{"charges": "+1/-1", "above_valence_band_eV": 1.09, "below_conduction_band_eV": 1.69}]}, "ground_state": {"method": "r²SCAN", "program": "our DFT code", "energy_above_hull_meV_per_atom": 20, "magnetic_order": "none"}, "notes_on_the_results": {"notes": ["Charges from +1 to −1 were calculated, in a supercell of 112 atoms whose images lie 11.7 Å apart. There, at one mean-value k-point, away from Γ, VASP relaxed 138 defect structures with PBEsol, and then, with r²SCAN, the best at each charge that the defect held. A relaxation stops, often at its first step in the second functional, once it is predicted to gain under 4 meV more in the first or 8 meV in the second, and that gain is counted. One that runs out of steps may have up to 50 meV left. The size correction (after Kumagai and Oba) uses a static permittivity of 16 to 33 by axis. Each of three sites of In had its own search through the charges. The numbers here are for the site In4, on which the defect costs least in r²SCAN, to within 0.05 eV, at a charge of +1. Of the four sites that In has, only three were calculated.", "VASP then relaxed the perfect cell and four of the defect's structures in HSE06, on the same lattice. The perfect cell's atoms moved by up to 0.03 Å, which gained 0.05 eV, and the defect's structures were given the same moves beforehand. The valence-band top is the perfect cell's highest level, moved by r²SCAN's step from its k-point to the true top. The gap of 2.78 eV is HSE06's by our DFT code on r²SCAN's structure, plus the 0.07 eV by which relaxing widened it at the cell's k-point.", "With r²SCAN, VASP also relaxed the states that are stable or nearly so in a larger supercell, of 224 atoms whose images lie 14.7 Å apart, and corrected them likewise. That changed their energies by +0.04 eV at +1, −0.01 eV at 0 and −0.03 eV at −1. HSE06 wasn't run in that cell, and its energies at those charges are given the same changes.", "As the Fermi level rises through the gap, the defect's charge goes from +1 to −1. (+1/−1) lies 1.09 eV above the valence-band top and 1.69 eV below the conduction-band bottom. It takes more than one electron at once (negative U), and there the charge 0 lies 0.42 eV higher.", "Counting from the valence-band top, the study from r²SCAN's energies, in HSE06's gap of 2.71 eV on r²SCAN's structure, has (+1/−1) at 1.01 eV.", "At a charge of −1, it has 6 O at 2.39 to 2.89 Å, where In had 6 O at 2.06 to 2.69 Å. At a charge of +1, it has 6 O at 2.45 to 2.77 Å, where In had 6 O at 2.06 to 2.69 Å, and lies 0.3 Å off the site, and one O atom has moved 3.1 Å off its site, and two O have formed a bond of 1.47 Å.", "The defect's own relaxation in HSE06 gained 0.05 eV at +1, 0.26 eV at 0 and 0.04 eV at −1.", "The following capture's numbers are only for information, and aren't settled, since one of its two states isn't counted as stable. At a charge of 0 the defect can capture an electron from the conduction-band bottom, which frees 2.11 eV. The atoms then move, by 6.8 amu^½ Å in mass-weighted distance, and give 1.48 eV to phonons, so the emission peaks at 0.63 eV. Of that relaxation, 0.23 eV is the correction for the cell's size, mostly for the ions' polarisation beyond it. The motion and its forces are only those within the cell. By the forces that set off that motion, the phonons' mean energy is 51 meV, and so the Huang–Rhys factor is 29. That makes the band 0.65 eV wide at half its height in the cold, and 0.74 eV at 300 K. The two states' parabolas cross 0.07 eV up, which is the classical barrier to capture without light. Any error in HSE06's gap passes into these energies. This capture is at the level (0/−1), 0.67 eV above the valence-band top and 2.11 eV below the conduction-band bottom. That isn't among the levels above, since the state at a charge of 0 misses being stable by 0.42 eV where it comes nearest. In that state, with one unpaired electron and 87% of the atoms' spin on two O, it has 6 O at 2.47 to 2.83 Å, where In had 6 O at 2.06 to 2.69 Å, and one O atom has moved 0.8 Å away from the defect's site.", "The levels on the other sites are only for information, and are from r²SCAN's energies in the first supercell, counted from HSE06's valence-band top. On In2 it costs 1.38 eV more in mid-gap, and has (+2/0) at 0.83 eV; (0/−1) at 1.11 eV, though not all of that is settled. On In1 it costs 2.25 eV more in mid-gap, and has (+3/+1) at 0.35 eV; (+1/0) at 1.31 eV; (0/−1) at 1.35 eV.", "HSE06 often makes so wide a gap too narrow, by a few tenths of an eV or, in the widest, by over 2 eV, so levels may lie further from one edge or both than is given, and one just inside the true gap may be missed.", "The remaining notes are on the crystal's structure and ground state.", "The crystal lies 20 meV per atom above another structure of this formula, one from OQMD in space group P2_1/m."]}, "run_times": {"this_property": ["Our DFT code, r²SCAN single point (56 atoms, 12 k-points): 59 s on 4 vCPUs (Intel Xeon Platinum 8124M).", "Our DFT code, HSE06 single point with band energies (56 atoms, 12 k-points, bands at 7 k-points): 13 min on 32 vCPUs (Intel Xeon).", "Our DFT code, r²SCAN single point with band energies (56 atoms, 30 k-points, bands at 4 k-points): 38 s on 4 vCPUs (Intel Xeon 6975P-C).", "Our DFT code, r²SCAN DFPT Γ-point phonons, permittivity and Born charges with their ground state (56 atoms, 18 k-points, further k-points of its own for the field's response): 10 min on 16 vCPUs (AMD EPYC).", "pydefect, finite-size charge corrections, 168 runs: 2 to 9 s each on 4 vCPUs, summing to 6.9 min.", "Its runs, timed or not, include those on the perfect crystal, and the semilocal search for the defect's structures."]}}